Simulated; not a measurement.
{"series": "Loss of CO from M(CO)5(PMe3) as a neutral molecule, in the gas", "what_changes": "the central atom, M", "about": "These values are gathered from the members' own records, and the series may have further members that aren't given here. A pair of members is compared in the methods that have both. The methods disagree on it if two put it in opposite orders, each by more than any stated margin, and it's otherwise too close to tell if one is within that margin. Signs are counted likewise. A percentage is null where the mean size is within the margin. Agreement between methods doesn't show that they're right.", "quantities": [{"quantity": "the reaction's enthalpy at 298 K, in kJ/mol", "methods_and_checks": ["Single points, in Gaussian bases, on PBE0-D3(BJ) structures, with shared vibrational and spin–orbit terms. CCSD(T) is in a triple-zeta basis, with MP2's correction to quadruple zeta. A member may never have been made. The check that follows covers only the members that are marked as within it. On 25 measured binding enthalpies of neutral ligands (mostly CO on transition metals, and amines and ethers on group 13), ωB97M-V is off by a mean of 13 kJ/mol (12%), and misses the marks that were set beforehand."], "members": [{"member": "Cr(CO)5(PMe3)", "note": "It's within the check. The DFT code warned of Cr(CO)5(PMe3) in CCSD(T) (failed full ci check), so that method's value is less sure.", "ωB97M-V": 168.5, "PBE0-D3(BJ)": 191.7, "r²SCAN-D4": 196.3, "ωB97M(2)": 194.3, "CCSD(T)": 182.4}, {"member": "Mo(CO)5(PMe3)", "note": "It's within the check.", "ωB97M-V": 160.1, "PBE0-D3(BJ)": 176.9, "r²SCAN-D4": 178.1, "ωB97M(2)": 171.3, "CCSD(T)": 163.4}, {"member": "W(CO)5(PMe3)", "note": "It's within the check.", "ωB97M-V": 188.6, "PBE0-D3(BJ)": 205.4, "r²SCAN-D4": 207.4, "ωB97M(2)": 199.0, "CCSD(T)": 186.4}], "agreement": {"margin": 4.0, "all methods": {"on_each_member's_sign": {"agree": 3, "disagree": 0}, "on_each_pair's_order": {"agree": 2, "disagree": 0, "too_close_to_tell": 1}}, "PBE0-D3(BJ) against ωB97M-V": {"on_each_member's_sign": {"agree": 3, "disagree": 0}, "on_each_pair's_order": {"agree": 3, "disagree": 0}, "mean_difference": 18.9, "mean_absolute_difference_as_percent_of_the_mean_size": 11.0, "mean_absolute_difference_in_changes_between_members_as_percent_of_their_mean_size": 22.5}, "r²SCAN-D4 against ωB97M-V": {"on_each_member's_sign": {"agree": 3, "disagree": 0}, "on_each_pair's_order": {"agree": 3, "disagree": 0}, "mean_difference": 21.5, "mean_absolute_difference_as_percent_of_the_mean_size": 12.5, "mean_absolute_difference_in_changes_between_members_as_percent_of_their_mean_size": 34.4}, "ωB97M(2) against ωB97M-V": {"on_each_member's_sign": {"agree": 3, "disagree": 0}, "on_each_pair's_order": {"agree": 3, "disagree": 0}, "mean_difference": 15.8, "mean_absolute_difference_as_percent_of_the_mean_size": 9.2, "mean_absolute_difference_in_changes_between_members_as_percent_of_their_mean_size": 54.0}, "CCSD(T) against ωB97M-V": {"on_each_member's_sign": {"agree": 3, "disagree": 0}, "on_each_pair's_order": {"agree": 2, "disagree": 0, "too_close_to_tell": 1}, "mean_difference": 5.0, "mean_absolute_difference_as_percent_of_the_mean_size": 3.8, "mean_absolute_difference_in_changes_between_members_as_percent_of_their_mean_size": 56.5}}}, {"quantity": "the length of the bond that breaks, in Å", "methods_and_checks": ["Relaxed in PBE0-D3(BJ), in the DFT code. On 33 measured gas-phase bond lengths, PBE0-D3(BJ) is off by a mean of 0.009 Å (0.5%), and passes the marks that were set beforehand."], "members": [{"member": "Cr(CO)5(PMe3)", "PBE0-D3(BJ)": 1.875}, {"member": "Mo(CO)5(PMe3)", "PBE0-D3(BJ)": 2.038}, {"member": "W(CO)5(PMe3)", "PBE0-D3(BJ)": 2.035}]}]}